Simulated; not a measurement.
{"formula": "La2Au6Ge3", "space_group": "P-62m", "property": "phonon-limited electrical resistivity", "method": {"name": "An attempt at harmonic phonons and their coupling to the electrons by linear response in r²SCAN, without spin–orbit coupling", "program": "dft", "known_error": "In our tests, several metals that have been made had an imaginary phonon in PBEsol, and of the 48 that didn't, three had one in r²SCAN."}, "values": {"resistivity_300K_microohm_cm": null}, "structure": {"cell": {"a": 7.796, "c": 4.483}, "sites": [["La", "2c", "1/3", "2/3", 0], ["Au", "3f", 0.2078, 0, 0], ["Au", "3g", 0.6767, 0, 0.5], ["Ge", "3g", 0.3527, 0, 0.5]], "relaxed_in": "r²SCAN", "starting_structure": "a calculated one from the Alexandria database"}, "ground_state": {"method": "r²SCAN", "program": "dft", "energy_above_hull_meV_per_atom": 18, "magnetic_order": "none"}, "notes_on_the_results": {"notes": ["No value is given. In r²SCAN it has an imaginary harmonic phonon, of 3.0i meV at q = (0.5, 0, 0) in the reciprocal axes of the cell that is given. The crystal may distort, or be held by its atoms' own motion, or the functional may be wrong. A mode this small can also come from too few k-points. In that phonon, Au has 85% of the atoms' mean square displacement and La 13%. That displacement is 100% in the plane of a and b. Of the mean square motion between Au and its nearest neighbours (Ge), 1% is along the bonds and the rest across them. Spin–orbit coupling is left out, which may matter with Au."]}, "run_times": {"this_property": ["r²SCAN single point, 2 runs (11 atoms): 8 s (45 k-points) and 31 s (539 k-points) on 4 vCPUs (Intel Xeon).", "r²SCAN relaxation (11 atoms, 225 k-points, 2 steps): 13 s on 16 vCPUs (Intel Xeon).", "r²SCAN DFPT electron–phonon coupling with its ground state, Boltzmann resistivity and Eliashberg equations, stopped early after an imaginary phonon (11 atoms, 96 k-points, 12-point q-mesh): 2.8 min on 60 vCPUs (Intel Xeon).", "Together these used 2.9 vCPU-hours."]}}